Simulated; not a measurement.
{"formula": "Ba2Mn2F11", "space_group": "P3_2", "property": "relaxed structure and formation energy", "method": {"name": "r²SCAN+U (U = 1.7 eV on Mn)", "program": "dft", "known_error": "On oxides and halides with a U in our tests, it missed measured formation enthalpies by 0.03 eV per atom and volumes by 1% on average. Its competing phases and elements may have used any of our builds. Put on one zero, their energies agreed within 0.13 meV per atom in nine of ten, but about one magnetic run in fifty ended in another state."}, "notes": ["The hull is built from a list of measured and predicted phases of these elements, in the same method. Most of those were relaxed by a learned potential and then loosely by DFT, which in a few left the potential's cell as it was.", "The energies of the metals with a U, and of O₂, F₂ and Cl₂, each have a shift that is fitted to measured formation enthalpies.", "In our tests on fluorides of Cr and Co, the method favoured the metal's higher valence by about 0.2 eV per metal atom, which bears on the energy above the hull.", "A label such as Ba1 counts that element's sites, in the structure's order.", "The formation energy is relative to bcc Ba, Mn's fitted energy and F₂'s fitted energy.", "In our tests on five chlorides and bromides, the gap in r²SCAN with a U was up to 1.5 eV too narrow. We have tested no fluoride, whose gap may be several eV too narrow.", "r²SCAN+U can choose the wrong magnetic order, or give one to a crystal that really has none."], "caution": "Some of these results are doubtful; see the notes after them.", "structure": {"cell": {"a": 7.483, "c": 13.639}, "sites": [["Ba", "3a", 0.033, 0.1824, 0], ["Ba", "3a", 0.0818, 0.4765, 0.5084], ["Mn", "3a", 0.133, 0.7345, 0.092], ["Mn", "3a", 0.4445, 0.1606, 0.5871], ["F", "3a", 0.053, 0.25, 0.6619], ["F", "3a", -0.0123, 0.757, 0.505], ["F", "3a", 0.0238, 0.2505, 0.328], ["F", "3a", 0.2194, 0.1723, 0.8274], ["F", "3a", 0.1518, 0.4783, 0.8596], ["F", "3a", 0.3074, 0.6683, 0.0285], ["F", "3a", 0.4748, 0.368, 0.6718], ["F", "3a", 0.2853, 0.2142, 0.5056], ["F", "3a", 0.5476, 0.5894, 0.834], ["F", "3a", 0.5999, 0.0959, 0.6646], ["F", "3a", 0.6573, 0.3283, 0.1912]], "relaxed_in": "r²SCAN+U (U = 1.7 eV on Mn)", "before_relaxation": {"source": "a calculated one from the Materials Project", "space_group": "P3_2", "cell": {"a": 7.736, "c": 14.088}, "sites": [["Ba", "3a", 0.0412, 0.1694, 0], ["Ba", "3a", 0.0802, 0.4828, 0.514], ["Mn", "3a", 0.1264, 0.754, 0.0893], ["Mn", "3a", 0.471, 0.1834, 0.6074], ["F", "3a", 0.0022, 0.3092, 0.6783], ["F", "3a", 0.0152, 0.7559, 0.4867], ["F", "3a", 0.0666, 0.3298, 0.3152], ["F", "3a", 0.1447, 0.1122, 0.8048], ["F", "3a", 0.1826, 0.4684, 0.8624], ["F", "3a", 0.2261, 0.59, 0.0506], ["F", "3a", 0.2981, 0.2872, 0.6317], ["F", "3a", 0.3777, 0.1448, 0.4848], ["F", "3a", 0.4474, 0.37, 0.9168], ["F", "3a", 0.5411, 0.2321, 0.7329], ["F", "3a", 0.566, 0.2416, 0.2484]]}}, "values": {"formation_energy_eV_per_atom": -3.302, "energy_above_hull_meV_per_atom": 67, "band_gap_eV": 1.43, "gap_is_direct": true, "least_direct_gap_eV": 1.43, "density_g_per_cm3": 4.47, "volume_Å3_per_atom": 14.7, "magnetic_order": "ferromagnetic", "kind_of_order_is_decided_in_this_method": false, "net_moment_μB_per_formula_unit": 7.0, "dimensions_of_bonding": 3, "is_polar": true, "nearest_neighbours_Å": {"Mn–F": 1.77, "Ba–F": 2.53}, "neighbours": {"Ba1": "11 F at 2.60 to 3.22 Å [1 more F at 3.52 Å]", "Ba2": "10 F at 2.53 to 3.03 Å [1 more F at 3.19 Å]", "Mn1": "6 F at 1.81 to 2.13 Å [MnF₆ octahedron, uneven bonds, angles 78 to 108°]", "Mn2": "6 F at 1.77 to 1.86 Å [MnF₆ octahedron, angles 86 to 94°]", "F1, F3, F4 and F5": "1 Mn at 1.81 to 1.93 Å and 2 Ba at 2.60 to 2.89 Å", "F2": "3 Ba (1 at 2.53, 1 at 2.74 and 1 at 2.81 Å)", "F6": "1 Mn at 1.83 Å and 3 Ba (1 at 2.76, 1 at 3.03 and 1 at 3.18 Å)", "F7": "2 Mn at 1.86 and 2.07 Å (132° apart) and 1 Ba at 3.22 Å", "F8 and F10": "1 Mn at 1.81 to 1.82 Å and 2 Ba at 2.81 to 3.03 Å", "F9": "2 Mn at 1.83 and 2.13 Å (137° apart) and 1 Ba at 3.03 Å", "F11": "1 Mn at 1.77 Å and 1 Ba at 2.72 Å"}, "shortest_distances_of_other_pairs_Å": {"Mn–Mn": 3.58, "Ba–Mn": 3.69}, "lowest_mixture_of_other_formulas": [{"formula": "BaMnF6", "space_group": "R-3m", "share_of_atoms": 0.533, "formation_energy_eV_per_atom": -3.295, "structure_is_by_analogy": true}, {"formula": "BaMnF5", "space_group": "P2_12_12_1", "share_of_atoms": 0.467, "formation_energy_eV_per_atom": -3.454, "structure_is_from": "the Materials Project"}], "energy_above_that_mixture_meV_per_atom": 67}, "notes_on_the_results": {"notes": ["DFT reaches this structure both by itself and after a learned potential has taken the relaxation's first steps. No distortion of lower symmetry was looked for, except any that an order of spins or orbitals brings, so the crystal may be unstable against one.", "The crystal's relaxation moved far from the starting structure.", "Through its 11 F, Ba1 shares faces with 1 Ba and 1 Mn, edges with 3 Ba and 2 Mn, and corners with 3 Ba and 4 Mn. Through its 10 F, Ba2 shares a face with 1 Ba, edges with 3 Ba and 3 Mn, and corners with 3 Ba and 3 Mn. Through its 6 F, Mn1 shares a face with 1 Ba, edges with 3 Ba, and corners with 2 Ba and 2 Mn (Mn–F–Mn 132 to 137°). Through its 6 F, Mn2 shares edges with 2 Ba, and corners with 5 Ba and 2 Mn (Mn–F–Mn 132 to 137°).", "The magnetic order is undecided, since the lowest states are too close to rank with confidence.", "Occupations of the d shells' natural orbitals, out of 1 for each spin, with U = 1.7 eV on Mn: Mn1, majority 0.99 × 3, 0.97, 0.35 and minority 0.22, 0.13, 0.08 × 2, 0.07; Mn2, majority 0.99 × 3, 0.41 × 2 and minority 0.30, 0.26, 0.14, 0.13, 0.12.", "The electrons with a U may settle in several states, and this is the lowest that a search found in this cell.", "The band gap is direct, at Γ. Both edges of the gap belong to the majority spin."]}, "run_times": {"relaxation_and_ground_state": ["The learned potential PET-OMat, first guess at the structure, which DFT may not use (45 atoms): 20 s on 4 vCPUs (AMD EPYC).", "r²SCAN+U single point, 28 runs (spin-polarised): from 21 s (45 atoms, 18 k-points) to 5.1 min (90 atoms, 36 k-points) on 16 vCPUs, summing to 24 min.", "r²SCAN+U single point, 2 runs (45 atoms, 9 k-points, spin-polarised, light settings): 31 to 33 s each on 4 vCPUs (AMD EPYC).", "r²SCAN+U search for the lowest filling of the orbitals, 3 runs (45 atoms, spin-polarised, light settings): from 82 s (9 k-points) to 2.0 min (4 k-points) on 4 vCPUs (AMD EPYC), summing to 5.3 min.", "r²SCAN+U relaxation, 4 runs (45 atoms, spin-polarised): from 36 s (18 k-points, 7 steps) to 98 s (9 k-points, 23 steps) on 16 vCPUs (AMD EPYC), summing to 4.3 min.", "r²SCAN+U single point with band energies, 2 runs (45 atoms, 72 k-points, spin-polarised): 85 s (bands at 20 k-points) and 90 s (bands at 42 k-points) on 16 vCPUs (AMD EPYC).", "Together these used 8.8 vCPU-hours."]}}